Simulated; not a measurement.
{"formula": "Tl2PdF5", "space_group": "P4/mmm", "property": "refractive index and optical absorption", "method": {"name": "r²SCAN by independent particles, moved to HSE06's gap, without excitons, local fields, phonons or spin–orbit coupling", "program": "dft", "known_error": "We have no test on magnets, and in our tests on 54 other crystals with direct gaps over 1.2 eV, it missed the refractive index measured below the gap by 3% on average."}, "notes": ["Spin–orbit coupling, which is left out, may change the gap and this spectrum.", "The onsets share the error of HSE06's gap. In our one test on a magnet of a 4d or 5d metal HSE06's gap was about 2 eV wider than the measured one, and in 44 magnetic insulators of 3d metals it missed by 0.7 eV on average.", "The remaining notes are on the crystal's structure and ground state.", "r²SCAN can choose the wrong magnetic order, or give one to a crystal that really has none."], "caution": "The crystal's structure or ground state is in some doubt; see the notes after the results.", "structure": {"cell": {"a": 5.997, "c": 4.242}, "sites": [["Tl", "2e", 0, 0.5, 0.5], ["Pd", "1a", 0, 0, 0], ["F", "1b", 0, 0, 0.5], ["F", "4j", 0.231, 0.231, 0]], "relaxed_in": "r²SCAN", "starting_structure": "a calculated one from the Alexandria database"}, "values": {"refractive_index_at_long_wavelengths": 1.96, "electronic_permittivity": 3.93, "refractive_index_at_589_nm": 2.14, "refractive_index_at_589_nm_by_polarisation": {"across c": 1.79, "along c": 2.83}, "birefringence_at_long_wavelengths": 0.602, "birefringence_at_589_nm": 1.041, "abbe_number": 4.6, "onset_of_direct_absorption_at_1_per_μm_eV": 3.01, "onset_above_band_gap_eV": 0.3, "onset_of_direct_absorption_at_10_per_μm_eV": 3.01, "direct_absorption_at_589_nm_per_μm": 0, "efficiency_of_an_ideal_solar_cell_0.5_μm_thick_by_direct_absorption_percent": 4.0}, "ground_state": {"method": "r²SCAN", "program": "dft", "energy_above_hull_meV_per_atom": 44, "magnetic_order": "antiferromagnetic"}, "notes_on_the_results": {"notes": ["Every transition is moved up by 1.82 eV, which makes the least direct gap 3.01 eV, as in HSE06. The band gap in HSE06 is 2.72 eV, and without phonons nothing is absorbed between the two.", "The transition across r²SCAN's least direct gap is allowed: its Kane energy 2|p|²/m is 2.12 eV, as a mean over polarisations (0.00 across c and 6.4 along c).", "Some polarisation reaches 1 per μm at 3.01 eV, and at 4.51 eV all of them do, a spread of 1.50 eV. By axis, it is first reached at 4.51 eV across c and 3.01 eV along c.", "Up to 10 eV, the mean ε₂, smoothed by 0.1 eV, has peaks of 12 at 3.1 eV, 5.6 at 7.4 eV and 3.9 at 9.8 eV.", "The mean indices, the absorption, its onsets and the efficiency are from n and k averaged over the three principal polarisations, whose permittivities are the eigenvalues of the complex tensor. The electronic permittivity is the mean of those eigenvalues in the static limit, and so needn't be the mean index squared.", "Sunlight (AM1.5G) offers 3.8 mA/cm² above the band gap of 2.72 eV, of which a film 500 nm thick on a mirror, with no reflection at its front, absorbs 1.8 by direct transitions. With only the radiative loss of a perfect absorber with that gap, a film's efficiency would be 4.0%. That is as uncertain as the absorption near the edge.", "The shift exceeds the gap that it corrects, so the strength of the absorption near the edge is uncertain. Where that absorption is strong, the index is uncertain too, even at long wavelengths. In a magnet one shift for all transitions is crude, and those within an ion's own shell, which colour many such crystals, are missing. With Tl, spin–orbit coupling could lower the edge by anything from almost nothing to about 1.2 eV, and no value from this spectrum is corrected for that. If p, d or f levels of Tl form a band edge, spin–orbit coupling mixes them, which can shrink the spread between polarisations.", "The remaining notes are on the crystal's structure and ground state.", "Without a U, the gap in r²SCAN of a compound with moments on an open d shell can be several times too narrow."]}, "run_times": {"this_property": ["HSE06 single point with band energies (16 atoms, 3×3×3 k-mesh, bands at 4 k-points, spin-polarised): 28 s on 16 vCPUs (AMD EPYC).", "r²SCAN single point with independent-particle optics (16 atoms, 5×5×5 k-mesh, 149 bands, k·p interpolation between the k-points, spin-polarised): 2.0 min on 4 vCPUs (Intel Xeon).", "r²SCAN single point with independent-particle optics (16 atoms, 5×5×5 k-mesh, 1 k-point for the optics, 33 empty bands, spin-polarised): 39 s on 4 vCPUs (Intel Xeon).", "Together these used 18 vCPU-minutes."]}}